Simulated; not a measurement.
{"formula": "CoAlOsO6", "space_group": "P-31c", "property": "orbital make-up of the electronic states", "method": {"name": "r²SCAN+U (U = 2.3 eV on Co), with Löwdin's projections of the states", "program": "our DFT code", "known_error": "In our tests on eleven compounds of Cr to Ni, VASP's U, which acts on other orbitals than our DFT code's, gave the d states 1 to 9 points more of the valence edge, in one made the lowest empty state another band's, and moved the d states' centre up by up to 0.4 eV and the anion's p down by up to 0.6 in the five where those were compared, while another choice of orbitals often changes a share by 10 to 60% of itself."}, "notes": ["Our DFT code projects the states on free atoms' orbitals, made orthogonal by Löwdin's method, and our own script averages over energy, so counts and shares are approximate.", "A shell's centre is the mean energy of the middle 80% of its filled states, over all its element's atoms, and its marks are the means around their 10% and 90% points. Its count includes its share of the bonds, so a formally empty shell has one too.", "What a shell has below the lowest energy that is counted, as in the 2s bands of N, O and F, is left out, so its count can be short.", "Energies are from the Fermi level, and states are counted down to −12 eV. A shell may have gaps between its marks, so its centre is a mean and needn't be a level. Weight in a distant band can pull a mark far out, and the centre too.", "The U lowers the filled states of the shell that it acts on and raises the empty ones, so these figures depend on its size.", "Densities of states are of both spins, and are converged to about 5%, except beside narrow peaks and in dips. Those at the Fermi level are averaged over about 0.1 eV, so beside a steep edge they take in its tail.", "The rest of the states lies in shells that aren't named, such as most elements' outer s, or in no orbital, as between the atoms. Most metals' empty p shells aren't projected on, so their neighbours' counts and shares take in part of that weight.", "These states are calculated without spin–orbit coupling, which would split Os 5d.", "The remaining notes are on the crystal's structure and ground state.", "The magnetic orders were compared without spin–orbit coupling, which is strong on Os, and can change which is lowest.", "r²SCAN+U can choose the wrong magnetic order, or give one to a crystal that really has none."], "caution": "The crystal's structure or ground state is in some doubt; see the notes after the results.", "structure": {"cell": {"a": 4.907, "c": 8.72}, "sites": [["Co", "2b", 0, 0, 0], ["Al", "2c", "1/3", "2/3", 0.25], ["Os", "2d", "2/3", "1/3", 0.25], ["O", "12i", -0.0001, 0.3535, 0.1334]], "relaxed_in": "r²SCAN+U (U = 2.3 eV on Co)", "starting_structure": "a calculated one from the Alexandria database"}, "values": {"filled_shells": {"Co 3d": {"electrons_per_atom": 7.1, "centre_eV": -3.27, "lower_mark_eV": -6.0, "upper_mark_eV": -1.1}, "Al 3p": {"electrons_per_atom": 0.6, "centre_eV": -5.62, "lower_mark_eV": -7.7, "upper_mark_eV": -2.7}, "Os 5d": {"electrons_per_atom": 4.9, "centre_eV": -5.97, "lower_mark_eV": -7.9, "upper_mark_eV": -1.2}, "O 2p": {"electrons_per_atom": 4.9, "centre_eV": -4.14, "lower_mark_eV": -7.3, "upper_mark_eV": -1.7}}, "states_at_the_fermi_level_per_eV_per_atom": 0.057, "mean_states_per_eV_per_atom_in_ranges_from_the_fermi_level": {"−1.5 to 0 eV": 0.33, "−0.3 to 0 eV": 0.15, "0 to 0.3 eV": 0.3, "0 to 1.5 eV": 0.37}, "shares_at_the_fermi_level_percent": {"O 2p": 47, "Os 5d": 41, "Co 3d": 8, "Al 3p": 1, "the rest": 3}, "states_at_the_fermi_level_per_eV_per_atom_of_its_element": {"Co 3d": 0.042, "Al 3p": 0.004, "Os 5d": 0.21, "O 2p": 0.04}}, "ground_state": {"method": "r²SCAN+U", "program": "our DFT code", "energy_above_hull_meV_per_atom": 97, "magnetic_order": "ferrimagnetic"}, "notes_on_the_results": {"notes": ["Within 1.5 eV of the Fermi level the density of states, per eV and atom and averaged over about 0.1 eV, is highest (0.71) at −1.30 eV. Within 1.5 eV of the Fermi level it is lowest (0.009) at the upper end of that range.", "The remaining notes are on the crystal's structure and ground state.", "The electrons with a U may settle in several states, and this is the lowest that a search found in this cell.", "The crystal comes out as a metal with its U, which suits insulators: a U favours moments, and an order of charges or orbitals that would open a gap can be missed.", "Spin–orbit coupling takes the ground state's density of states at the Fermi level from 0.06 to 0.15 per eV per atom."]}, "run_times": {"this_property": ["Our DFT code, r²SCAN+U single point with density of states (18 atoms, 324 k-points, 2,048-point k-mesh for the density of states, spin-polarised): 64 s on 16 vCPUs (Intel Xeon)."]}}